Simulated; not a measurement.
{"series": "Substitutes for Zn, and its vacancy, at the 30° Shockley partial (S core) in ZnS", "what_changes": "the defect", "about": "These values are gathered from the members' own records, and the series may have further members that aren't given here. A pair of members is compared in the methods that have both. The methods disagree on it if two put it in opposite orders, each by more than any stated margin, and it's otherwise too close to tell if one is within that margin. Signs are counted likewise. A percentage is null where the mean size is within the margin. Agreement between methods doesn't show that they're right.", "quantities": [{"quantity": "the binding energy at the best place found, with the Fermi level at mid-gap unless a note says otherwise, in eV (positive for attraction)", "methods_and_checks": ["Plane-wave PAW DFT, on periodic arrays of dislocations 1 to 4 nm apart. r²SCAN relaxed the structures, and the other methods are single points. This kind of calculation missed its small check against measurements. In Si, r²SCAN binds neutral O 44% and neutral B 90% more strongly than measured, and neutral Au 53% more weakly, though measurements average over sites. A weaker check of sites, mostly against images of nitride alloys, passed with 9 of 10: in eight cases in GaN, AlN and diamond (four from one experiment) r²SCAN puts the solute on the observed side of the core, as its size alone would, and in GaN it picks the dislocation that gathers more Al, but not the one that gathers more Mg. Binding energies in other hosts, and the charge levels, are unchecked."], "members": [{"member": "vacancy", "note": "Its charge is 0 at the core and −2 in the perfect crystal.", "r²SCAN": 0.25, "HSE06": 0.73, "dielectric-dependent r²SCAN hybrid": 0.5}, {"member": "Li", "note": "Its charge is +1 at the core and −1 in the perfect crystal. Its record lists doubts.", "dielectric-dependent r²SCAN hybrid": -0.1}, {"member": "Na", "note": "Its charge is +1 at the core and −1 in the perfect crystal. Its record lists doubts."}, {"member": "Mg", "r²SCAN": 0.19, "HSE06": 0.22, "dielectric-dependent r²SCAN hybrid": 0.19}, {"member": "Al", "note": "Its charge is +1 at the core and +1 in the perfect crystal. Its record lists doubts."}, {"member": "S", "note": "Its record lists doubts."}, {"member": "Cu", "note": "Its charge is +1 at the core and −1 in the perfect crystal. Its record lists doubts.", "r²SCAN": -0.5, "HSE06": -0.01}, {"member": "Ga", "note": "Its charge is +1 at the core and +1 in the perfect crystal. Its record lists doubts."}, {"member": "Ag", "note": "Its charge is +1 at the core and −1 in the perfect crystal. Its record lists doubts.", "dielectric-dependent r²SCAN hybrid": 0.0}, {"member": "Cd", "note": "Its record lists doubts.", "HSE06": 0.22, "dielectric-dependent r²SCAN hybrid": 0.23}, {"member": "In", "note": "Its charge is +1 at the core and +1 in the perfect crystal. Its record lists doubts."}, {"member": "Sn", "note": "Its charge is +2 at the core and +1 in the perfect crystal. Its record lists doubts."}, {"member": "Hg", "dielectric-dependent r²SCAN hybrid": 0.25}]}]}